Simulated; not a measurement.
{"formula": "K3Ag2Br7", "space_group": "I4/mmm", "property": "optical response and colour of a metal", "method": {"name": "r²SCAN+rVV10", "program": "dft", "known_error": "In our tests on 21 metals, its reflectance near 633 nm missed the measured one by 4 percentage points in the median, but by 19 to 28 in copper, TiN and AuAl₂, and in an earlier test by 38 in VN."}, "notes": ["The spectrum is that of independent particles, without local fields or spin–orbit coupling. The free electrons' damping isn't calculated, but taken as 0.1 eV. The transitions between bands are smeared by 0.1 eV, and their lifetimes, which would smooth peaks and dips, are left out.", "A reflectance is a flat surface's at normal incidence, and the colour is that of its mirror reflection in daylight. They and ε are means over polarisations. The film is free-standing and has that mean ε, and the sunlight is AM1.5G. The sphere is far smaller than the wavelength, and a value for a range is a mean over photon energy. The dip is the lowest clear local minimum from 390 to 750 nm, and its place is only rough.", "The lowest plasmon is taken as the first energy at which ε₁ rises through zero with an ε₂ under 2, or under 5 if that zero is sharp. The strongest peak of energy loss can lie far higher."], "caution": "Some of these results are doubtful; see the notes after them.", "structure": {"cell": {"a": 5.313, "c": 26.458}, "sites": [["K", "2a", 0, 0, 0], ["K", "4e", 0, 0, 0.1778], ["Ag", "4e", 0, 0, 0.3999], ["Br", "2b", 0, 0, 0.5], ["Br", "4e", 0, 0, 0.2995], ["Br", "8g", 0, 0.5, 0.0942]], "relaxed_in": "r²SCAN+rVV10", "starting_structure": "a calculated one from the Alexandria database"}, "values": {"unscreened_plasma_energy_of_free_electrons_eV": 2.43, "least_unscreened_plasma_energy_over_polarisations_eV": 0.31, "polarisation_of_plasmon_and_onset": "across c", "lowest_plasmon_eV": 1.71, "interband_onset_eV": null, "width_of_clear_window_above_plasmon_eV": 0.0, "reflectance_percent": {"450 nm": 2, "550 nm": 4, "633 nm": 25, "650 nm": 28}, "permittivity_at_633_nm": {"ε1": -0.19, "ε2": 1.2}, "dip_in_reflectance": {"wavelength_nm": 430, "reflectance_percent": 1}, "interband_ε2": {"0.5 eV": 7.2, "0.75 eV": 7.7, "1 eV": 7.9, "1.25 eV": 6.1, "1.5 eV": 2.0, "2 eV": 0.97, "3 eV": 0.16, "5 eV": 0.75}, "plasmonic_quality_−ε1/ε2_at_633_nm": 0.16, "colour_CIELAB": {"L*": 33, "a*": 31, "b*": 28, "C*": 42}, "sunlight_absorbed_by_an_opaque_piece_percent": 65, "daylight_through_a_10_nm_film_percent": 91, "width_of_hyperbolic_range_eV": 0.41, "absorption_of_a_small_sphere_in_water_um2_per_um3": {"400 to 700 nm": 11, "700 to 1350 nm": 33}, "mean_interband_ε2_from_800_to_2500_nm": 6.2}, "ground_state": {"method": "r²SCAN+rVV10", "program": "dft", "energy_above_hull_meV_per_atom": 19, "magnetic_order": "none"}, "notes_on_the_results": {"notes": ["The free electrons' plasma energy is 2.43 eV (3.0 across c and 0.3 along c). The plasmon is given for light polarised across c, where the crystal conducts best. With the transitions between bands, the lowest plasmon lies at 1.71 eV, where that polarisation's ε₁ rises through zero and ε₂, with the free electrons' part, is 1.5. By axis, the lowest plasmons are: 1.71 eV across c and 2.07 eV along c.", "Up to 8 eV, the mean ε₂ of the transitions between bands has a local peak of 8.5 at 0.9 eV. For light polarised across c, the ε₂ of the transitions between bands is already over 1 at 0.3 eV, the lowest energy that is looked at, so no onset is given. But it falls under 1 higher up. Counting only energies below 5 eV, it stays there longest from 2.05 eV, and that stretch ends at 5.12 eV. It is over 1 at the plasmon, so no clear window, in which it would stay under 1, opens there.", "At 633 nm, by axis, ε is 0.08 + 1.4i across c and −0.73 + 0.76i along c. Depending on the polarisation, it reflects 16% across c and 43% along c, a contrast of 27 points.", "Between 0.5 and 5 eV, a small sphere of it in water absorbs with its most prominent peak at 1.16 eV, where its cross-section for each volume is 61 μm² per μm³ and ε is −3.5 + 1.4i for the polarisation that absorbs most. The sphere's plasmon needs ε₁ near −3.5 and a small ε₂.", "From 0.3 eV, the lowest energy that is looked at, to 0.71 eV the crystal is hyperbolic: ε₁ is negative for one polarisation and positive for another, and in both larger in size than ε₂. The loss matters least at 0.52 eV, where ε is −30 + 12i across c and 21 + 8.6i along c. Its upper end is set by the positive ε₁, and just beyond it ε is 17 + 17i along c.", "Along the direction that has next to no free electrons, ε₁ is negative near 1.5 eV, just above a strong transition between bands. Local fields would move that resonance up, and its lifetime, which the smearing here gives no far tail, would weaken it. So a contrast, a colour or a hyperbolic range that rests on it is unreliable.", "The remaining notes are on the crystal's structure and ground state.", "By the formula's charges, there are holes on its Ag or its anions, which r²SCAN+rVV10 may spread too far. So the real crystal may have moments or a gap, as most other salts with such holes do in our calculations."]}, "run_times": {"this_property": ["r²SCAN+rVV10 single point with independent-particle optics (12 atoms, 243 k-points, 159 bands, k·p interpolation between the k-points): 60 s on 16 vCPUs (Intel Xeon)."]}}